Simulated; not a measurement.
{"formula": "YCo2Al9", "space_group": "P6/mmm", "property": "relaxed structure and formation energy", "method": {"name": "r²SCAN", "program": "dft", "known_error": "On alloys and other crystals with few anions or none in our tests, it missed measured formation enthalpies by 0.05 eV per atom and volumes by 1.5% on average. Its competing phases and elements may have used any of our builds. Put on one zero, their energies agreed within 0.13 meV per atom in nine of ten, but about one magnetic run in fifty ended in another state."}, "notes": ["A learned potential took the relaxation's first steps, and DFT finished it. No distortion of lower symmetry was looked for, except any that an order of spins or orbitals brings, so the crystal may be unstable against one.", "The hull is built from a list of measured and predicted phases of these elements, in the same method. Most of those were relaxed by a learned potential and then loosely by DFT, which in a few left the potential's cell as it was.", "In our tests the cohesive energies of 22 transition metals missed by 0.4 eV per atom on average, and a compound carries its elements' errors in proportion.", "The states at the Fermi level are averaged over about 0.1 eV.", "A label such as Al1 counts that element's sites, in the structure's order.", "The formation energy is relative to hcp Y (ferromagnetic in r²SCAN, unlike the real metal; the moments lower that metal by about 40 meV per Y atom), ferromagnetic fcc Co (lower in r²SCAN than its usual form) and fcc Al.", "Our list of phases has no other structure of this formula, so none was compared.", "r²SCAN puts the magnetic metals Cr, Fe and Co too low in energy beside many of their compounds, so one that has been made can seem unstable, most of all where that element is among its competing phases. In our tests, the formation energies of CoSb, Co₂P, Zr₂Co, HfCo₂, FeGe, FeSi and Cr₃Si lay about 0.1 to 0.2 eV per atom above measured ones, but those of Pt's alloys with Cr or Fe (CrPt₃, FePt, FePt₃ and Fe₃Pt) lay about as far below."], "structure": {"cell": {"a": 7.787, "c": 3.814}, "sites": [["Y", "1a", 0, 0, 0], ["Co", "2c", "1/3", "2/3", 0], ["Al", "3f", 0.5, 0, 0], ["Al", "6m", 0.2116, 0.4232, 0.5]], "relaxed_in": "r²SCAN", "before_relaxation": {"source": "a guess, made by putting other elements into a structure that a learned potential had relaxed, and scaling its cell", "space_group": "P6/mmm", "cell": {"a": 7.8, "c": 3.879}, "sites": [["Y", "1a", 0, 0, 0], ["Co", "2c", "1/3", "2/3", 0], ["Al", "3f", 0.5, 0, 0], ["Al", "6m", 0.2124, 0.4248, 0.5]]}}, "values": {"formation_energy_eV_per_atom": -0.34, "energy_above_hull_meV_per_atom": 61, "cohesive_energy_eV_per_atom": 4.16, "band_gap_eV": 0.0, "states_at_fermi_level_per_eV_per_atom": 0.34, "unenhanced_sommerfeld_coefficient_mJ_per_K2_per_mol_of_atoms": 0.8, "density_g_per_cm3": 3.73, "volume_Å3_per_atom": 16.69, "magnetic_order": "none", "dimensions_of_bonding": 3, "is_polar": false, "nearest_neighbours_Å": {"Co–Al": 2.25, "Y–Al": 3.43}, "neighbours": {"Y": "12 Al at 3.43 Å and 2 Y at 3.81 Å", "Co": "9 Al (3 at 2.25 and 6 at 2.52 Å) [tricapped trigonal prism]", "Al1": "2 Co at 2.25 Å (180° apart) and 8 Al at 2.77 Å", "Al2": "2 Co at 2.52 Å (99° apart), 8 Al (4 at 2.77, 2 at 2.84 and 2 at 2.85 Å) and 2 Y at 3.43 Å"}, "shortest_distances_of_other_pairs_Å": {"Co–Co": 3.81}, "lowest_mixture_of_other_formulas": [{"formula": "CoAl3", "space_group": "P6_3/mmc", "share_of_atoms": 0.667, "formation_energy_eV_per_atom": -0.366, "structure_is_by_analogy": true}, {"formula": "YAl3", "space_group": "P6_3/mmc", "share_of_atoms": 0.333, "formation_energy_eV_per_atom": -0.468, "structure_is_from": "the Materials Project"}], "energy_above_that_mixture_meV_per_atom": 61}, "notes_on_the_results": {"notes": ["No lower state came from starting with parallel or opposed spins. The first, coarse run had moments, which died in the relaxation."]}, "run_times": {"relaxation_and_ground_state": ["The learned potential PET-OMat, first guess at the structure, which DFT may not use (12 atoms): 12 s on 4 vCPUs (AMD EPYC).", "r²SCAN single point, 9 runs (12 atoms): from 7 s (225 k-points, light settings) to 19 s (225 k-points, spin-polarised, light settings) on 4 vCPUs (AMD EPYC), summing to 99 s.", "r²SCAN single point, 3 runs (24 atoms, spin-polarised, light settings): from 9 s (5×5×5 k-mesh) to 18 s (162 k-points) on 16 vCPUs (AMD EPYC), summing to 44 s.", "r²SCAN relaxation, 2 runs (12 atoms, 250 k-points, spin-polarised, 6 steps): 15 s each on 16 vCPUs (AMD EPYC).", "r²SCAN single point with band energies (12 atoms, 250 k-points, bands at 128 k-points): 6 s on 16 vCPUs (AMD EPYC).", "Together these used 29 vCPU-minutes."]}}